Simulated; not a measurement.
{"material": "amorphous Al₄₅Ti₃₀Hf₂₅ oxide", "nominal_atomic_percent": {"Al": 16.22, "Hf": 9.01, "O": 63.96, "Ti": 10.81}, "how_its_cells_were_made": "The learned potential PET-MAD-S 1.6 cooled 6 melts of about 99 atoms (starting temperature 3900 to 4400 K) at 85 to 98 K/ps, with its pressure corrected to DFT's, to 45% of their starting temperature, and then to 300 K in a few ps. VASP, in r²SCAN+rVV10 without spin, then relaxed each glass's atoms and volume at 0 K. Springs kept the hot anions from pairing. So fast a quench leaves more disorder than a real glass has, and the composition may really crystallise or unmix.", "cell": "Number 6 of 6. One cell's values scatter about the glass's.", "atoms_in_the_cell": {"Al": 16, "Hf": 9, "O": 62, "Ti": 10}, "structure": {"method": "A learned potential's quench, last relaxed in r²SCAN+rVV10 by our DFT code.", "cubic_cell_side_angstrom": 10.329, "positions_angstrom": {"Al": [[8.8, 0.81, 2.86], [2.24, 2.0, 7.05], [2.69, 2.62, 0.38], [2.89, 7.7, 4.52], [7.09, 6.35, 3.62], [9.09, 5.53, 8.6], [6.04, 0.47, 3.87], [0.01, 2.95, 9.36], [4.53, 7.44, 9.05], [1.18, 0.26, 4.44], [9.83, 0.57, 8.51], [7.51, 1.46, 0.13], [6.68, 5.74, 0.3], [5.26, 3.68, 9.93], [9.99, 2.45, 5.35], [8.46, 8.28, 7.1]], "Hf": [[3.58, 9.83, 6.59], [0.72, 3.44, 2.44], [1.49, 5.11, 5.49], [6.63, 8.61, 1.42], [7.55, 3.82, 5.59], [0.98, 7.81, 8.53], [9.36, 6.43, 1.56], [2.24, 7.15, 1.35], [4.93, 0.34, 9.46]], "O": [[2.23, 9.35, 5.03], [8.49, 2.1, 6.25], [9.55, 4.52, 2.03], [1.96, 9.21, 0.81], [3.35, 1.51, 5.5], [4.59, 9.01, 8.32], [7.3, 10.09, 2.86], [9.99, 4.21, 5.45], [9.78, 2.18, 3.61], [0.82, 1.79, 8.26], [0.94, 1.39, 5.81], [3.49, 3.81, 9.63], [8.8, 6.87, 3.7], [1.97, 3.55, 4.2], [6.09, 7.91, 3.56], [0.5, 6.99, 0.13], [4.2, 7.98, 5.76], [9.98, 8.15, 6.13], [1.65, 6.21, 7.28], [8.91, 1.86, 9.44], [0.43, 7.9, 2.37], [3.14, 8.34, 2.86], [6.22, 0.78, 7.75], [8.65, 10.04, 7.57], [9.91, 9.96, 3.97], [4.01, 6.09, 1.74], [6.87, 10.16, 0.01], [9.34, 7.22, 8.25], [5.84, 3.98, 6.45], [2.85, 6.94, 9.59], [6.54, 6.15, 5.3], [4.76, 3.52, 3.56], [5.93, 4.23, 1.17], [6.82, 2.01, 4.34], [1.21, 6.92, 4.63], [4.58, 0.84, 2.98], [5.84, 7.27, 10.2], [3.43, 1.07, 0.37], [5.55, 10.12, 5.42], [3.52, 1.1, 7.97], [8.38, 5.61, 10.19], [8.04, 4.96, 7.27], [4.7, 9.34, 0.9], [7.18, 6.48, 1.85], [6.12, 4.91, 9.09], [9.73, 0.48, 1.4], [0.07, 9.5, 9.39], [2.03, 9.13, 7.61], [0.95, 2.8, 0.5], [7.64, 2.07, 1.8], [7.63, 9.05, 5.64], [0.17, 4.53, 8.76], [2.93, 3.19, 2.0], [5.94, 2.12, 9.89], [8.6, 8.36, 0.99], [2.45, 3.82, 7.0], [7.37, 4.5, 3.63], [2.05, 0.94, 3.03], [4.33, 6.05, 7.82], [6.76, 7.45, 7.33], [3.31, 5.84, 4.5], [1.65, 5.39, 2.27]], "Ti": [[2.8, 5.16, 8.26], [6.21, 5.59, 7.28], [7.28, 0.52, 6.46], [10.28, 9.22, 0.91], [10.03, 8.05, 4.37], [6.04, 8.06, 5.44], [3.41, 2.13, 3.8], [3.26, 10.0, 1.84], [6.47, 3.25, 2.71], [3.46, 4.9, 2.9]]}}, "density": {"method": "The volume that VASP's r²SCAN+rVV10 gave after the learned potential's quench.", "known_error": "It was 4% from the measured density (root mean square) in 45 oxide glasses and dense films.", "g_per_cm3": 5.29}, "thermal_conductivity": {"method": "Calculated by the harmonic theory of Allen and Feldman, in r²SCAN+rVV10 without spin, by our plane-wave PAW DFT code. That relaxed the cell's atoms again at its volume, to 0.003 eV/Å, and found its force constants by perturbation theory, at 500 eV and Γ. They were interpolated to 4×4×4 wavevectors, with the long-ranged forces of the Born charges. A mode's diffusivity sums its couplings to the others by the heat flux, and we gave that sum's delta function a Gaussian's standard deviation of 1.4 meV, which is four spacings of the lower half of the modes. The modes have Bose–Einstein statistics, and the structure is frozen at every temperature. Anharmonicity, the long free paths of sound waves, any electrons' heat and a film's interfaces are left out.", "known_error": "It usually reads low, and it failed its check on films. For about 55 bulk oxide glasses at room temperature, it gave a median 0.8 of the measured value, and 0.65 to 1.1 for eight in ten. About a quarter of those were measured as diffusivities, which we multiplied by our own heat capacities. For 19 oxide and nitride films the median was 0.8 too, but that range was 0.5 to 1.6, and it predicted the changes between one laboratory's films no better than assuming none. In–Zn and In–Ga–Zn oxides read 0.45 to 0.75, and no oxide of Hf or Zr could be checked. Other temperatures are nearly unchecked, and the cold values can be much lower still, as Si₃N₄'s was at 100 K.", "at_300_k_w_per_m_k": 0.994, "along_x_y_and_z_at_300_k_w_per_m_k": [1.02, 1.02, 0.945], "by_temperature_w_per_m_k": {"100 K": 0.391, "150 K": 0.606, "200 K": 0.775, "250 K": 0.901, "300 K": 0.994, "400 K": 1.11, "500 K": 1.18, "600 K": 1.23}}, "dielectric_response": {"method": "Perturbation theory in r²SCAN+rVV10 by our DFT code, on a shifted 2×2×2 mesh, with the ions' part from the harmonic modes at Γ. One soft mode can dominate that part in a cell.", "known_error": "These weren't themselves checked against measurements. In 356 oxide cells both constants were a median 2% above those of a method in VASP, whose static constant erred by about 25% against measured oxides. That one was 1.6 to 1.8 times too high for five of nine films with much La or Zr, and only 0.4 to 0.6 of the four highest measured constants, those of Nb₂O₅, SrTa₂O₆, LaLuO₃ and a bismuth borate.", "electronic_dielectric_constant": 4.0, "static_dielectric_constant": 14.8, "mean_born_charges_e": {"Al": 3.02, "Hf": 4.93, "O": -2.22, "Ti": 4.52}}, "run_times": ["r²SCAN+rVV10 relaxation, perturbation theory with a field and Allen–Feldman sums in our DFT code (97 atoms): 458 s on 16 vCPUs (AMD EPYC)."]}